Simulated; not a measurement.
{"fragment": "HN(CH3)2", "formula": "C2H7N", "face": "W(110)", "about": "Part of a network of reactions for the thermal atomic layer deposition of W on itself. The slab was cut from the crystal at rev-vdW-DF2's lattice (a = 3.172 Å), and is 6.7 Å thick, with its lowest 50% of atoms held. In rev-vdW-DF2's tests of this slab with Cl, CO and an adatom, a finer k-mesh than the energies' moved an energy of adsorption by up to 0.04 eV (2.1%), a wider cell (where the site was the same) by 0.010 eV (0.5%), and more held layers by 0.02 eV (0.8%), where the percentages are of those energies' mean size.", "method": "Plane-wave PAW DFT. rev-vdW-DF2 made the structures and vibrations, from starts that learned potentials proposed, and r²SCAN+rVV10, optB88-vdW and RPBE are single points on those structures. optB88-vdW is close kin to rev-vdW-DF2, so their agreement shows little, and RPBE has no dispersion, so it binds large fragments too weakly. A star marks what is adsorbed. Each fragment is alone in its cell on a clean face, where a film that grows is crowded and rough. Energies are electronic, with no zero-point energy unless they say so. The slab is W64, with its lowest 32 atoms held, in a cell of 1.14 nm² by 25 Å, with a dipole correction. Its k-mesh is 3×3 for structures and 3×3 for energies, which are extrapolated from a Gaussian smearing of 0.2 eV. Each energy had a search for lower electronic states. rev-vdW-DF2's also tested for a magnet, and the other methods have spin only where it found one. Free molecules and solids were relaxed in rev-vdW-DF2 too, in cells and meshes of their own, and each method has one cutoff for them and the slab. Atoms count as bonded within 1.22 times the sum of their covalent radii plus 0.1 Å, and hollows of different stacking aren't told apart. Wavenumbers are with the slab held still, so by the reduced mass the stretch of a bond to one of its atoms is too low, by up to about half where that atom is much the lighter.", "search": "The learned potential PET-MAD relaxed 112 starts, which were made by docking it at random sites. It then tried 64 changes to the lowest. Another learned potential relaxed 144 more starts. DFT relaxed 4 of the proposed structures.", "known_errors": ["Against 9 binding energies of H, O and small molecules on Ru, Rh and Ir, derived from measurements, the mean absolute error was 0.33 eV (29% of the mean size) in rev-vdW-DF2, 0.49 (43%) in r²SCAN+rVV10, 0.33 (29%) in optB88-vdW and 0.29 (25%) in RPBE. In rev-vdW-DF2, all of them were too strong. RPBE's error is mostly that of NH₃ and two alkanes, which it binds too weakly or not at all. In rev-vdW-DF2, 7 differences between them of over 0.2 eV (0.61 on average) were 25% off, and 100% had the right sign. So rev-vdW-DF2 missed our pass mark (0.2 eV and 25%, with differences under 50% off and 85% right in sign). Trends between faces are barely tested. No measured case had a halogen, a precursor or a large ligand, or was on Mo or a compound.", "A random 75 early fragments were searched again, about three times as hard and from another seed. In rev-vdW-DF2 that found a state over 0.1 eV lower (3% of a mean formation energy) in 6 of them, by at most 0.8 eV. The larger ones among them had had about 50 to 65 starts on PET-MAD, where later ones have 112."], "adsorption_energy_eV": {"reaction": "HN(CH3)2(g) → HN(CH3)2*", "rev-vdW-DF2": -1.4, "r²SCAN+rVV10": -1.57, "optB88-vdW": -1.43, "RPBE": -0.56, "range": "1.01 eV, 81% of their mean size (0.17 eV without RPBE)", "signs": "agree"}, "formation_energy_eV": {"reaction": "2 CH4(g) + NH3(g) → HN(CH3)2* + 2 H2(g)", "rev-vdW-DF2": 0.49, "r²SCAN+rVV10": 0.55, "optB88-vdW": 0.45, "RPBE": 1.63, "range": "1.18 eV, 151% of their mean size (0.10 eV without RPBE)", "signs": "agree"}, "desorption": {"about": "Whole, by detailed balance with an ideal gas, assuming that every collision sticks with no barrier, on 15 sites a nm². It may react sooner. The adsorbate's atoms vibrate harmonically on a rigid slab, with imaginary modes and those under 50 cm⁻¹ raised to that, which understates the entropy of what is loosely bound.", "°C": [200, 300, 400], "rev-vdW-DF2_zero_point_change_on_adsorbing_eV": 0.06, "free_energy_of_adsorption_at_10_Pa_eV": {"rev-vdW-DF2": [-0.1, 0.15, 0.4], "r²SCAN+rVV10": [-0.27, -0.01, 0.24], "optB88-vdW": [-0.13, 0.12, 0.38], "RPBE": [0.74, 0.99, 1.24]}, "log10_rate_constant_per_s": {"rev-vdW-DF2": [3.0, 5.4, 7.0], "r²SCAN+rVV10": [1.2, 3.9, 5.8], "optB88-vdW": [2.7, 5.1, 6.8], "RPBE": [11.9, 12.8, 13.3], "range": [10.7, 8.9, 7.5], "range_without_RPBE": [1.8, 1.5, 1.2]}}, "in_rev-vdW-DF2": {"bonded": "N to 1 W", "bonds_to_the_slab_Å": {"N5–W(s)": [2.32]}, "own_bonds_Å": {"C1–N5": 1.48, "N5–C7": 1.48}, "bader_charge_e": 0.02, "bader_charges_e": {"C1": 0.29, "N5": -1.01, "C7": 0.29}, "work_function_eV": {"clean": 5.02, "with_it": 4.1}, "d_band_centre_of_the_bonded_atoms_when_clean_eV": 0.0, "largest_move_of_a_slab_atom_Å": 0.14, "wavenumbers_cm-1": "40 65 85 195 225 269 281 356 443 863 957 982 1028 1092 1170 1215 1372 1387 1398 1408 1430 1434 1442 2902 2904 2966 2974 3008 3018 3277", "poses_and_their_eV_above_it_on_the_structures_mesh": [["N to 1 W", 0.0], ["N to 1 W", 0.02]], "structure_Å": "C1 0.00 0.00 3.14; H2 0.05 0.24 4.22; H3 -0.86 0.53 2.70; H4 -0.15 -1.08 3.01; N5 1.25 0.41 2.45; H6 1.33 1.43 2.53; C7 2.42 -0.17 3.16; H8 2.36 0.05 4.24; H9 2.43 -1.26 3.00; H10 3.35 0.25 2.74; W(s) 1.27 0.29 0.14"}, "run_times": ["a search for a fragment's poses with the learned potential PET-MAD (74 atoms): 236 s on 16 vCPUs (Intel Xeon).", "relaxations with a learned potential, and not DFT (74 atoms): 21 s on one shared H100.", "rev-vdW-DF2 relaxation of a slab, 5 runs (64 to 74 atoms): 78 to 455 s each on 16 vCPUs (AMD EPYC, Intel Xeon).", "rev-vdW-DF2 single point on a slab, with a search for lower electronic states, 3 runs (64 to 74 atoms): 122 to 334 s each on 16 vCPUs (AMD EPYC, Intel Xeon).", "r²SCAN+rVV10 single point on a slab, with a search for lower electronic states, 2 runs (64 to 74 atoms): 151 to 276 s each on 16 vCPUs (AMD EPYC, Intel Xeon).", "optB88-vdW single point on a slab, with a search for lower electronic states, 2 runs (64 to 74 atoms): 45 to 57 s each on 16 vCPUs (AMD EPYC).", "RPBE single point on a slab, with a search for lower electronic states, 2 runs (64 to 74 atoms): 29 to 46 s each on 16 vCPUs (AMD EPYC).", "rev-vdW-DF2 force constants of an adsorbate by finite differences in the DFT code, 2 runs (74 atoms): 888 to 1,397 s each on 16 vCPUs (AMD EPYC, Intel Xeon)."]}